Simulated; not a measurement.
{"formula": "Li2CuRhO4", "space_group": "P2/m", "property": "relaxed structure and formation energy", "method": {"name": "r²SCAN+U (U = 3 eV on Cu)", "program": "dft", "known_error": "On oxides, oxysalts and halides of mono- and divalent Cu in our tests, each left out of the fit of its elements' energies, it missed measured formation enthalpies by 0.02 eV per atom on average. Its competing phases and elements may have used any of our builds. Put on one zero, their energies agreed within 0.13 meV per atom in nine of ten, but about one magnetic run in fifty ended in another state."}, "notes": ["A learned potential took the relaxation's first steps, and DFT finished it. No distortion of lower symmetry was looked for, except any that an order of spins or orbitals brings, so the crystal may be unstable against one.", "The hull is built from a list of measured and predicted phases of these elements, in the same method. Most of those were relaxed by a learned potential and then loosely by DFT, which in a few left the potential's cell as it was.", "The energies of the metals with a U, and of O₂, F₂ and Cl₂, each have a shift that is fitted to measured formation enthalpies.", "The states at the Fermi level are averaged over about 0.1 eV.", "A label such as Li1 counts that element's sites, in the structure's order.", "The formation energy is relative to bcc Li, Cu's fitted energy, fcc Rh and O₂'s fitted energy.", "Our list of phases has no other structure of this formula, so none was compared.", "The calculation leaves out spin–orbit coupling, which is strong on Rh, and can change or remove the moments, and with them the order and any gap.", "r²SCAN+U can choose the wrong magnetic order, or give one to a crystal that really has none."], "caution": "Some of these results are doubtful; see the notes after them.", "structure": {"cell": {"a": 5.312, "b": 2.818, "c": 5.559, "beta": 116.64}, "sites": [["Li", "1a", 0, 0, 0], ["Li", "1f", 0, 0.5, 0.5], ["Cu", "1e", 0.5, 0.5, 0], ["Rh", "1g", 0.5, 0, 0.5], ["O", "2m", 0.3093, 0, 0.7421], ["O", "2n", 0.2251, 0.5, 0.2738]], "relaxed_in": "r²SCAN+U (U = 3 eV on Cu)", "before_relaxation": {"source": "a calculated one from the Alexandria database", "space_group": "P2/m", "cell": {"a": 5.395, "b": 2.859, "c": 5.727, "beta": 117.64}, "sites": [["Li", "1a", 0, 0, 0], ["Li", "1f", 0, 0.5, 0.5], ["Cu", "1e", 0.5, 0.5, 0], ["Rh", "1g", 0.5, 0, 0.5], ["O", "2m", 0.3267, 0, 0.7483], ["O", "2n", 0.2143, 0.5, 0.2781]]}}, "values": {"formation_energy_eV_per_atom": -1.423, "energy_above_hull_meV_per_atom": 26, "band_gap_eV": 0.0, "states_at_fermi_level_per_eV_per_atom": 0.32, "unenhanced_sommerfeld_coefficient_mJ_per_K2_per_mol_of_atoms": 0.74, "density_g_per_cm3": 5.46, "volume_Å3_per_atom": 9.3, "magnetic_order": "ferrimagnetic", "kind_of_order_is_decided_in_this_method": false, "net_moment_μB_per_formula_unit": 0.0, "dimensions_of_bonding": 3, "is_polar": false, "nearest_neighbours_Å": {"Cu–O": 1.94, "Rh–O": 2.01, "Li–O": 2.02}, "neighbours": {"Li1": "6 O (4 at 2.02 and 2 at 2.62 Å) [LiO₆ octahedron, uneven bonds, angles 84 to 96°]", "Li2": "6 O (2 at 2.09 and 4 at 2.12 Å) [LiO₆ octahedron, angles 83 to 97°]", "Cu": "6 O (4 at 1.94 and 2 at 2.54 Å)", "Rh": "6 O (4 at 2.01 and 2 at 2.02 Å) [RhO₆ octahedron]", "O1": "2 Cu at 1.94 Å, 1 Rh at 2.02 Å and 3 Li (2 at 2.12 and 1 at 2.62 Å)", "O2": "2 Rh at 2.01 Å, 3 Li (2 at 2.02 and 1 at 2.09 Å) and 1 Cu at 2.54 Å"}, "shortest_distances_of_other_pairs_Å": {"Li–Li": 2.82, "Cu–Cu": 2.82, "Rh–Rh": 2.82, "Li–Cu": 2.86, "Li–Rh": 2.86, "Cu–Rh": 3.12}, "lowest_mixture_of_other_formulas": [{"formula": "Li2RhO3", "space_group": "C2/m", "share_of_atoms": 0.75, "formation_energy_eV_per_atom": -1.66, "structure_is_from": "the Materials Project"}, {"formula": "CuO", "space_group": "C2/c", "share_of_atoms": 0.25, "formation_energy_eV_per_atom": -0.813, "structure_is_from": "the Materials Project"}], "energy_above_that_mixture_meV_per_atom": 26}, "notes_on_the_results": {"notes": ["Through its 6 O, Li1 shares edges with 6 Li, 4 Cu and 2 Rh, and corners with 6 Rh. Through its 6 O, Li2 shares edges with 6 Li, 2 Cu and 4 Rh, and corners with 6 Cu. Through its 6 O, Cu shares edges with 6 Li, 2 Cu and 4 Rh, and corners with 6 Li. Through its 6 O, Rh shares edges with 6 Li, 4 Cu and 2 Rh, and corners with 6 Li.", "The magnetic order is undecided, since the lowest states are too close to rank with confidence.", "Occupations of the d shells' natural orbitals, out of 1 for each spin, with U = 3 eV on Cu: Cu, majority 1.00 × 3, 0.98, 0.95 and minority 1.00 × 3, 0.98, 0.41.", "The electrons with a U may settle in several states, and this is the lowest that a search found in this cell.", "The crystal comes out as a metal with its U, which suits insulators: a U favours moments, and an order of charges or orbitals that would open a gap can be missed."]}, "run_times": {"relaxation_and_ground_state": ["The learned potential PET-MAD, first guess at the structure, which DFT may not use (8 atoms): 16 s on 4 vCPUs (Intel Xeon).", "r²SCAN+U single point, 11 runs (8 atoms): from 8 s (64 k-points, spin-polarised, light settings) to 31 s (432 k-points, spin-polarised, light settings) on 4 vCPUs (Intel Xeon), summing to 3.2 min.", "r²SCAN+U single point, 16 runs (spin-polarised): from 12 s (16 atoms, 180 k-points, light settings) to 77 s (32 atoms, 90 k-points, light settings) on 16 vCPUs (Intel Xeon), summing to 6.6 min.", "r²SCAN+U search for the lowest filling of the orbitals, 2 runs (8 atoms, 45 k-points, spin-polarised, light settings): 13 to 42 s each on 4 vCPUs (Intel Xeon).", "r²SCAN+U relaxation, 3 runs (spin-polarised): from 27 s (8 atoms, 560 k-points, 7 steps) to 2.0 min (32 atoms, 144 k-points, 10 steps) on 16 vCPUs (Intel Xeon), summing to 2.9 min.", "r²SCAN+U single point with band energies, 3 runs (8 atoms, 1,152 k-points, spin-polarised): from 14 s (bands at 42 k-points) to 31 s (bands at 826 k-points) on 16 vCPUs (Intel Xeon), summing to 59 s.", "Together these used 3.1 vCPU-hours."]}}